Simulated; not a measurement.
{"formula": "Na2W2O7", "space_group": "Cmce", "property": "relaxed structure and ground state", "method": {"name": "PBE+U (U = 6.2 eV on W)", "program": "dft", "in_general": "The crystal is relaxed with density functional theory in a plane-wave PAW code, using PBE+U, with spin. That is PBE, a GGA functional, with Dudarev's U of 2.4 eV on V, 2.8 eV on Cr, 3.9 eV on Mn, 3.5 eV on Fe, 3.32 eV on Co, 6.2 eV on Ni, 4.38 eV on Mo and 6.2 eV on W. DFT starts from a learned potential's guess (PET-MAD or PET-OMat) where that lies near the starting structure, and from the starting structure too where the guess goes far. A few collinear magnetic orders are tried wherever a moment survives, and the relaxation keeps the starting symmetry unless such an order, or an order of the orbitals, lowers it. All this is at 0 K, for perfectly ordered crystals, without zero-point energy, spin–orbit coupling or long-range dispersion forces. Each U acts on the metal's d orbitals, made orthogonal to its neighbours' orbitals. The values are those that Wang et al. use (2021, Sci. Rep. 11, 15496), but we refitted V's, Cr's and Fe's to measured enthalpies, since theirs act on other orbitals and are too strong on these. With a U the d electrons can settle in several states, so the DFT code searches for the lowest within the cell. Where its orbitals have less symmetry than the crystal, the atoms are free to follow.", "caveats": ["The reference energies of O₂, F₂, Cl₂ and each metal with a U, and most values of U, were fitted to measured formation enthalpies, which may have included this crystal's."]}, "structure": {"cell": {"a": 7.298, "b": 12.124, "c": 15.084}, "sites": [["Na", "8d", 0.2491, 0, 0], ["Na", "8f", 0, 0.1678, 0.3475], ["W", "8e", 0.25, 0.412, 0.25], ["W", "8f", 0, 0.2469, 0.5865], ["O", "8f", 0, 0.1243, 0.032], ["O", "8f", 0, 0.1254, 0.7798], ["O", "8f", 0, 0.1413, 0.5039], ["O", "16g", 0.2035, 0.003, 0.3378], ["O", "16g", 0.2024, 0.2328, 0.6558]], "relaxed_in": "PBE+U (U = 6.2 eV on W)", "starting_structure": "a measured one from the Crystallography Open Database", "before_relaxation": {"space_group": "Cmce", "cell": {"a": 7.216, "b": 11.899, "c": 14.716}, "sites": [["Na", "8d", 0.2493, 0, 0], ["Na", "8f", 0, 0.1741, 0.3443], ["W", "8e", 0.25, 0.4139, 0.25], ["W", "8f", 0, 0.2469, 0.5854], ["O", "8f", 0, 0.1245, 0.0289], ["O", "8f", 0, 0.1256, 0.7816], ["O", "8f", 0, 0.141, 0.5019], ["O", "16g", 0.1991, 0.0073, 0.3361], ["O", "16g", 0.2042, 0.2323, 0.6554]]}}, "values": {"volume_Å3_per_atom": 15.17, "density_g_per_cm3": 5.23, "formation_energy_eV_per_atom": -2.256, "band_gap_eV": 4.15, "least_direct_gap_eV": 4.17, "magnetic_order": "none"}, "measured": ["Measured at an unlisted temperature: a = 7.216 Å, b = 11.899 Å and c = 14.716 Å (Okada et al., Acta Crystallographica B 31, 1200, 1975; COD 2106575). The relaxed volume is 5.6% larger. In the measured cell, the relaxed fractional coordinates put every atom within 0.09 Å of its measured place."], "notes_on_the_results": {"notes": ["Relaxed Na₂W₂O₇: space group Cmce, 44 atoms in the primitive cell, 15.17 Å³ per atom, 5.23 g/cm³", "Neighbours: Na1 has 6 O (2 at 2.41, 2 at 2.47 and 2 at 2.51 Å) [NaO₆ octahedron, angles 82 to 108°]. Na2 has 6 O at 2.38 to 2.71 Å. W1 has 6 O (2 at 1.76, 2 at 1.93 and 2 at 2.29 Å) [WO₆ octahedron, uneven bonds, angles 80 to 102°]. W2 has 4 O (1 at 1.76, 1 at 1.79 and 2 at 1.82 Å) [WO₄ tetrahedron]. O1 and O4 have 1 W at 1.76 Å and 2 Na at 2.41 to 2.49 Å. O2 has 2 W at 1.93 Å (141° apart) and 1 Na at 2.71 Å. O3 has 1 W at 1.79 Å and 3 Na (1 at 2.38 and 2 at 2.51 Å). O5 has 2 W at 1.82 and 2.29 Å and 1 Na at 2.48 Å. The shortest Na–Na distance is 3.58 Å, W–W 3.62 Å and Na–W 3.73 Å.", "Formation energy: −2.256 eV per atom, from bcc Na (space group Im-3m), W's fitted energy and O₂'s fitted energy.", "Magnetism: no moments survive from a start with parallel spins.", "Occupations of the d shells' natural orbitals, out of 1 for each spin, with U = 6.2 eV on W: W1, 0.40, 0.38, 0.37, 0.35, 0.32 in both spins; W2, 0.38 × 2, 0.37, 0.36, 0.35 in both spins.", "Band gap (PBE+U): 4.15 eV, indirect, from a point near k = (0.67, 0, 0) to a point near k = (0.49, 0.05, 0). At their nearest, the two edges' k-points lie 0.16 Å⁻¹ apart. The least direct gap is 4.17 eV, at a point near k = (0.5, 0.02, 0). Here k is in the reciprocal axes of the conventional cell."]}, "run_times": {"this_calculation": ["The learned potential PET-MAD, first guess at the structure, which DFT may not use (44 atoms): 14 s on 4 vCPUs (AMD EPYC).", "PBE+U single point (44 atoms, 16 k-points, spin-polarised): 25 s on 4 vCPUs (AMD EPYC).", "PBE+U single point (44 atoms, 60 k-points): 13 s on 16 vCPUs (AMD EPYC).", "PBE+U relaxation (44 atoms, 16 k-points, 7 steps): 39 s on 16 vCPUs (AMD EPYC).", "PBE+U single point with band energies, 3 runs (44 atoms, 60 k-points): from 18 s (bands at 29 k-points) to 26 s (bands at 48 k-points) on 16 vCPUs (AMD EPYC), summing to 62 s.", "Together these used 33 vCPU-minutes."]}}